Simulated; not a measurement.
{"series": "Knocking atoms off bare Mo(110), then modified (added H: 4 in the cell, or 4.8 per nm²), along the normal", "what_changes": "the kicked atoms", "about": "These values are gathered from the members' own records, and the series may have further members that aren't given here. A pair of members is compared in the methods that have both. The methods disagree on it if two put it in opposite orders, each by more than any stated margin, and it's otherwise too close to tell if one is within that margin. Signs are counted likewise. A percentage is null where the mean size is within the margin. Agreement between methods doesn't show that they're right.", "quantities": [{"quantity": "the least kick that takes it off, in eV", "methods_and_checks": ["Molecular dynamics in r²SCAN in VASP, on few k-points, with each threshold found to within 3%. Where surfaces are compared, each has one site, chosen for its few bonds to the host, and beside a foreign atom if any is. It needn't be the easiest site. A group's atoms all get the same velocity, and the threshold for a recoil of just one of them could be quite different. A sample was searched again in other functionals. Three thresholds in r²SCAN were checked against electron-beam damage. A threshold's largest part is the energy to free an atom, which was checked by 24 elements' cohesive energies, without zero-point or spin–orbit terms. In r²SCAN those are a mean of 0.36 eV (6%) off, and the differences between elements 0.51 eV (25%), of which 94% have the right sign. The three thresholds meet the marks that were set beforehand, but those differences miss theirs, of 20%, so a comparison between elemental solids is rough."], "members": [{"member": "H from atom 60, with 3 bonds to Mo", "r²SCAN": 3.16}, {"member": "Mo from atom 44, with 12 bonds to H and Mo", "r²SCAN": 7.82}, {"member": "MoH from atom 44, with 13 bonds to H and Mo", "note": "Mo leaves.", "r²SCAN": 7.75}]}, {"quantity": "the frozen removal energy, in eV", "methods_and_checks": ["In VASP, on few k-points. The energy to take the kicked atoms far away with every atom frozen, theirs and the slab's, as single points on the r²SCAN structure. The slab and the free atoms are each neutral, and each the lowest that a few starting spins led to. The other methods start from r²SCAN's electronic states, and only rVV10 has long-range dispersion. Nothing relaxes, so it's more than a desorption energy. It can't be measured."], "members": [{"member": "H from atom 60, with 3 bonds to Mo", "r²SCAN": 3.15, "r²SCAN+rVV10": 3.19, "PBEsol": 3.23, "RPBE": 2.88}, {"member": "Mo from atom 44, with 12 bonds to H and Mo", "r²SCAN": 7.49, "r²SCAN+rVV10": 7.88, "PBEsol": 9.16, "RPBE": 7.21}, {"member": "MoH from atom 44, with 13 bonds to H and Mo", "r²SCAN": 8.61, "r²SCAN+rVV10": 9.03, "PBEsol": 10.12, "RPBE": 7.97}], "agreement": {"margin": 0.1, "all methods": {"on_each_member's_sign": {"agree": 3, "disagree": 0}, "on_each_pair's_order": {"agree": 3, "disagree": 0}}, "r²SCAN+rVV10 against r²SCAN": {"on_each_member's_sign": {"agree": 3, "disagree": 0}, "on_each_pair's_order": {"agree": 3, "disagree": 0}, "mean_difference": 0.283, "mean_absolute_difference_as_percent_of_the_mean_size": 4.4, "mean_absolute_difference_in_changes_between_members_as_percent_of_their_mean_size": 7.0}, "PBEsol against r²SCAN": {"on_each_member's_sign": {"agree": 3, "disagree": 0}, "on_each_pair's_order": {"agree": 3, "disagree": 0}, "mean_difference": 1.09, "mean_absolute_difference_as_percent_of_the_mean_size": 16.9, "mean_absolute_difference_in_changes_between_members_as_percent_of_their_mean_size": 29.1}, "RPBE against r²SCAN": {"on_each_member's_sign": {"agree": 3, "disagree": 0}, "on_each_pair's_order": {"agree": 3, "disagree": 0}, "mean_difference": -0.397, "mean_absolute_difference_as_percent_of_the_mean_size": 6.2, "mean_absolute_difference_in_changes_between_members_as_percent_of_their_mean_size": 6.8}}}]}